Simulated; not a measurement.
{"formula": "BaAg2AuZn", "space_group": "Imm2", "property": "electric field gradients and quadrupole couplings", "method": {"name": "r²SCAN", "program": "dft", "known_error": "These runs use's own PAW data, which differ from the ground state's."}, "notes": ["The gradients are for atoms at rest. Vzz is the tensor's principal value of largest size. A coupling is the size of eQVzz/h, for the isotope's tabulated quadrupole moment Q (Stone, IAEA, INDC(NDS)-0833, 2021). A site's number counts its element's sites in the structure's order.", "Spin–orbit coupling is left out, which can move the gradients at and beside Au. In our tests it moved some heavy elements' by next to nothing, and Bi's in Bi₂Se₃ by over half."], "caution": "Some of these results are doubtful; see the notes after them.", "structure": {"cell": {"a": 4.575, "b": 4.633, "c": 11.333}, "sites": [["Ba", "2a", 0, 0, 0], ["Ag", "2a", 0, 0, 0.3739], ["Ag", "2b", 0, 0.5, 0.7469], ["Au", "2a", 0, 0, 0.6168], ["Zn", "2b", 0, 0.5, 0.2436]], "relaxed_in": "r²SCAN", "starting_structure": "a calculated one from the Alexandria database"}, "values": {"sites": {"Ba": {"Vzz_1e21_V_per_m2": 3.07, "asymmetry": 0.31, "isotope": "137Ba", "quadrupole_coupling_size_MHz": 17.5, "highest_NQR_line_MHz": 8.89}, "Ag1": {"Vzz_1e21_V_per_m2": -6.79, "asymmetry": 0.41}, "Ag2": {"Vzz_1e21_V_per_m2": 4.04, "asymmetry": 0.65}, "Au": {"Vzz_1e21_V_per_m2": -12.9, "asymmetry": 0.28, "Vzz_axis": "along c (towards a neighbouring Ag)", "isotope": "197Au", "quadrupole_coupling_size_MHz": 170, "highest_NQR_line_MHz": 86.2}, "Zn": {"Vzz_1e21_V_per_m2": -1.45, "asymmetry": 0.78, "isotope": "67Zn", "quadrupole_coupling_size_MHz": 4.29, "highest_NQR_line_MHz": 1.18}}}, "ground_state": {"method": "r²SCAN", "program": "dft", "energy_above_hull_meV_per_atom": 71, "magnetic_order": "none"}, "notes_on_the_results": {"notes": ["By Löwdin's projections in the DFT code, Au's d orbitals hold 9.77 electrons, and dxy + dx²−y² − (dxz + dyz)/2 − dz² is −0.01, with z along the axis of Vzz. These counts move charge from anions to cations, so they compare only between sites with like neighbours, and to about 0.03 electron. A positive imbalance makes Vzz more positive, but uneven p orbitals, which aren't counted, often outweigh it.", "The gradient at Au is less sure than the known error says. Those of linear gold(I) were 11 to 38% too small, and those of square-planar gold(III) up to 1.9 mm/s off, most of all where the measured one is near zero.", "At Ba, Ag1, Ag2 and Zn, a coarser mesh of k-points may change the gradient by up to a quarter, or by 0.04 × 10²¹ V/m² where it is small."]}, "run_times": {"this_property": ["r²SCAN single point with electric field gradients (5 atoms, 3,600 k-points): 2.6 min on 4 vCPUs (Intel Xeon).", "r²SCAN single point with electric field gradients on a coarser k-mesh as a check (5 atoms, 1,600 k-points): 28 s on 4 vCPUs (Intel Xeon).", "r²SCAN single point (5 atoms, 864 k-points): 66 s on 4 vCPUs (AMD EPYC).", "Together these used 17 vCPU-minutes."]}}